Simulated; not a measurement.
{"formula": "SrCaTi2O6", "space_group": "Cmcm", "property": "refractive index and optical absorption", "method": {"name": "r²SCAN by independent particles, moved to HSE06's gap, without excitons, local fields, phonons or spin–orbit coupling", "program": "dft", "known_error": "In our tests on 54 crystals with direct gaps over 1.2 eV, it missed the refractive index measured below the gap by 3% on average, while Abbe numbers were about a quarter too high, and absorption near the edge was often only half the measured."}, "notes": ["The onsets share the error of HSE06's gap. In our tests on 25 oxides of early transition metals to which it gave 2 to 4 eV, HSE06 missed the measured gap, mostly an edge of absorption, by 0.4 eV on average, and was usually too wide.", "Coordinates of k are in the reciprocal axes of the conventional cell.", "The remaining notes are on the crystal's structure and ground state.", "The gap in r²SCAN is typically 20 to 30% too narrow, by our tests."], "values": {"refractive_index_at_long_wavelengths": 2.23, "electronic_permittivity": 4.98, "refractive_index_at_589_nm": 2.32, "refractive_index_at_589_nm_by_polarisation": {"along a": 2.31, "along b": 2.34, "along c": 2.31}, "birefringence_at_long_wavelengths": 0.025, "birefringence_at_589_nm": 0.027, "abbe_number": 18, "onset_of_direct_absorption_at_1_per_μm_eV": 3.84, "onset_above_band_gap_eV": 0.26, "onset_of_direct_absorption_at_10_per_μm_eV": 4.1, "direct_absorption_at_589_nm_per_μm": 0, "efficiency_of_an_ideal_solar_cell_0.5_μm_thick_by_direct_absorption_percent": 0.3}, "structure": {"cell": {"a": 7.717, "b": 7.737, "c": 7.742}, "sites": [["Sr", "4c", 0, 0.0093, 0.25], ["Ca", "4c", 0, 0.5115, 0.25], ["Ti", "8d", 0.25, 0.25, 0], ["O", "8e", 0.2229, 0, 0], ["O", "8f", 0, 0.2815, 0.0389], ["O", "8g", 0.2105, 0.7424, 0.25]], "relaxed_in": "r²SCAN", "starting_structure": "a calculated one from the Materials Project"}, "ground_state": {"method": "r²SCAN", "program": "dft", "energy_above_hull_meV_per_atom": 15, "magnetic_order": "none"}, "notes_on_the_results": {"notes": ["Every transition is moved up by 1.09 eV, which makes the least direct gap 3.59 eV, as in HSE06. That is also its band gap, to within 0.02 eV.", "The transition across r²SCAN's least direct gap, at a point near k = (0.25, 0, 0), is forbidden or nearly so: its Kane energy 2|p|²/m is under 0.01 eV. The first transition at that point whose mean Kane energy is 1 eV or more lies 0.37 eV higher.", "The polarisations' onsets lie close together: their spread, from where one reaches 1 per μm to where all do, is 0.05 eV.", "Up to 11 eV, the mean ε₂, smoothed by 0.1 eV, has peaks of 9.2 at 5.9 eV and 5.3 at 9.3 eV."]}, "run_times": {"this_property": ["HSE06 single point with band energies (20 atoms, 45 k-points, bands at 8 k-points): 26 s on 16 vCPUs (AMD EPYC).", "r²SCAN single point with independent-particle optics (20 atoms, 72 k-points, 36-point k-mesh for the optics, 174 bands, k·p interpolation between the k-points): 1.8 min on 4 vCPUs (AMD EPYC).", "r²SCAN single point with independent-particle optics (20 atoms, 72 k-points, 1 k-point for the optics, 68 empty bands): 19 s on 4 vCPUs (AMD EPYC).", "Together these used 16 vCPU-minutes."]}}